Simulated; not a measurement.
{"formula": "TiPdAl2", "space_group": "P4/mmm", "property": "orbital make-up of the electronic states", "method": {"name": "r²SCAN, with Löwdin's projections of the states", "program": "our DFT code", "known_error": "In our tests on 61 crystals, our DFT code and VASP agreed within 0.05 eV on a centre and 1 point on a share nine times in ten, but another choice of orbitals often changes a share by 10 to 60% of itself, and typically moves a centre by 0.1 eV, or by 0.3 for an early metal's d and 0.7 for a metal's p."}, "notes": ["Our DFT code projects the states on free atoms' orbitals, made orthogonal by Löwdin's method, and our own script averages over energy, so counts and shares are approximate.", "A shell's centre is the mean energy of the middle 80% of its filled states, over all its element's atoms, and its marks are the means around their 10% and 90% points. Its count includes its share of the bonds, so a formally empty shell has one too.", "Energies are from the Fermi level, and states are counted down to −12 eV, or −17 for Ti 3d and Al 3p. A shell may have gaps between its marks, so its centre is a mean and needn't be a level. Weight in a distant band can pull a mark far out, and the centre too.", "Densities of states are of both spins, and are converged to about 5%, except beside narrow peaks and in dips. Those at the Fermi level are averaged over about 0.1 eV, so beside a steep edge they take in its tail.", "The rest of the states lies in shells that aren't named, such as most elements' outer s, or in no orbital, as between the atoms. Most metals' empty p shells aren't projected on, so their neighbours' counts and shares take in part of that weight."], "structure": {"cell": {"a": 2.922, "c": 7.089}, "sites": [["Ti", "1a", 0, 0, 0], ["Pd", "1b", 0, 0, 0.5], ["Al", "2h", 0.5, 0.5, 0.2704]], "relaxed_in": "r²SCAN", "starting_structure": "a calculated one from the Alexandria database"}, "values": {"filled_shells": {"Ti 3d": {"electrons_per_atom": 3.0, "centre_eV": -1.4, "lower_mark_eV": -3.8, "upper_mark_eV": -0.3}, "Pd 4d": {"electrons_per_atom": 9.4, "centre_eV": -4.17, "lower_mark_eV": -6.2, "upper_mark_eV": -2.2}, "Al 3p": {"electrons_per_atom": 2.3, "centre_eV": -3.56, "lower_mark_eV": -7.3, "upper_mark_eV": -0.8}}, "states_at_the_fermi_level_per_eV_per_atom": 0.34, "mean_states_per_eV_per_atom_in_ranges_from_the_fermi_level": {"−1.5 to 0 eV": 0.61, "−0.3 to 0 eV": 0.38, "0 to 0.3 eV": 0.38, "0 to 1.5 eV": 0.44}, "shares_at_the_fermi_level_percent": {"Ti 3d": 57, "Al 3p": 24, "Pd 4d": 11, "the rest": 8}, "states_at_the_fermi_level_per_eV_per_atom_of_its_element": {"Ti 3d": 0.78, "Pd 4d": 0.15, "Al 3p": 0.16}}, "ground_state": {"method": "r²SCAN", "program": "our DFT code", "energy_above_hull_meV_per_atom": 11, "magnetic_order": "none"}, "notes_on_the_results": {"notes": ["Within 1.5 eV of the Fermi level the density of states, per eV and atom and averaged over about 0.1 eV, is highest (0.90) at −0.65 eV. It stays above half of that from −1.73 to −0.23 eV, which reaches beyond those 1.5 eV. Within 1.5 eV of the Fermi level it is lowest (0.28) at +1.00 eV."]}, "run_times": {"this_property": ["Our DFT code, r²SCAN single point with density of states (4 atoms, 720 k-points, 4,840-point k-mesh for the density of states): 13 s on 4 vCPUs (AMD EPYC)."]}}